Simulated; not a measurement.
{"formula": "NaPrO2", "space_group": "I4_1/amd", "property": "band gap", "method": {"name": "HSE06, without phonons or spin–orbit coupling", "program": "our DFT code"}, "notes": ["Real 4f levels can lie within the gap, and absorb light below it.", "Coordinates of k are in the reciprocal axes of the conventional cell.", "The remaining notes are on the crystal's structure and ground state.", "Pr is calculated as trivalent, with its 4f electrons held in the core, so their moment and levels are left out. Its PAW file is pslibrary's, regenerated with an added f projector that was set by agreement with VASP."], "caution": "The crystal's structure or ground state is in some doubt; see the notes after the results.", "values": {"band_gap_eV": 4.74, "gap_type": "indirect", "valence_top_at": "zone-boundary point k = (0, 0, 1)", "conduction_bottom_at": "Γ", "least_direct_gap_eV": 4.78, "least_direct_gap_at": "Γ"}, "structure": {"origin_choice": 2, "cell": {"a": 4.784, "c": 11.135}, "sites": [["Na", "4a", 0, 0.75, 0.125], ["Pr", "4b", 0, 0.25, 0.375], ["O", "8e", 0, 0.25, 0.156]], "relaxed_in": "r²SCAN", "starting_structure": "a calculated one from the Materials Project"}, "ground_state": {"method": "r²SCAN", "program": "our DFT code", "energy_above_hull_meV_per_atom": 0, "band_gap_eV": 3.86, "magnetic_order_without_4f_moments": "none"}, "notes_on_the_results": {"notes": ["The remaining notes are on the crystal's structure and ground state.", "Learned potentials relaxed some other structures of this formula and put them higher, and DFT didn't calculate them, so one may still be lower."], "on_the_method": {"known_error": "In our tests on crystals other than halides to which it gave 4 to 6 eV, HSE06 missed 14 measured band gaps by 0.4 eV on average, nearly always too narrow, and 28 edges of absorption by as much, either way."}}, "run_times": {"this_property": ["Our DFT code, HSE06 single point with band energies (8 atoms, 75 k-points, bands at 3 k-points): 33 s on 16 vCPUs (AMD EPYC)."]}}